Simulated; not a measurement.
{"formula": "Fe2Rh9Pd", "space_group": "P4/mmm", "property": "Bader charges", "method": {"name": "r²SCAN, with Bader's analysis of the density", "program": "our DFT code", "known_error": "In our tests on over 100 crystals, our DFT code's and VASP's mean charges of an element differed by 0.01 e in the median, and by about 0.3 e at most, in perchlorates, where our DFT code's match a calculation with all the electrons."}, "notes": ["Sites are numbered by element in the order of the structure's list, and are given only where an element's atoms differ by 0.05 e or more.", "A Bader charge is not an oxidation state: in a salt it's usually smaller, and in an alloy it also counts how the atoms share the space.", "Our own script averages the atoms' charges, and gives any maximum of the density on a bond between two like atoms of a non-metal or metalloid to those atoms.", "Electrons between the atoms, as in an electride, count as an atom's unless the density has a maximum there.", "The remaining notes are on the crystal's structure and ground state.", "r²SCAN puts the magnetic metals Cr, Fe and Co too low in energy beside many of their compounds, so one that has been made can seem unstable, most of all where that element is among its competing phases.", "r²SCAN can give a metal moments that are too large, or that the real one lacks, and can choose the wrong order."], "structure": {"cell": {"a": 3.795, "c": 11.381}, "sites": [["Fe", "2g", 0, 0, 0.3344], ["Rh", "1c", 0.5, 0.5, 0], ["Rh", "2e", 0, 0.5, 0.5], ["Rh", "2h", 0.5, 0.5, 0.3357], ["Rh", "4i", 0, 0.5, 0.1719], ["Pd", "1a", 0, 0, 0]], "relaxed_in": "r²SCAN", "starting_structure": "a calculated one from the Alexandria database"}, "values": {"mean_charges_e": {"Fe": 0.79, "Rh": -0.17, "Pd": -0.07}, "charges_of_unlike_sites_e": {"Rh1": -0.03, "Rh2": -0.26, "Rh3": -0.23, "Rh4": -0.13}, "mean_basin_volumes_Å3": {"Fe": 9.8, "Rh": 14.5, "Pd": 13.9}}, "ground_state": {"method": "r²SCAN", "program": "our DFT code", "energy_above_hull_meV_per_atom": 47, "magnetic_order": "antiferromagnetic"}, "run_times": {"this_property": ["Our DFT code, r²SCAN single point with Bader charges (12 atoms, 486 k-points, spin-polarised): 32 s on 16 vCPUs (AMD EPYC)."]}}